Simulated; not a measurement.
{"step": "MoO2(NH3)Cl2* → MoO2(NH3)Cl* + Cl*", "face": "β-Mo₂N(001)", "about": "Part of a network of reactions for the thermal atomic layer deposition of Mo2N on itself. The slab was cut from the crystal at rev-vdW-DF2's lattice (a = 4.244, c = 7.987 Å), and is 10.3 Å thick, with its lowest 67% of atoms held and Mo and N outermost. In rev-vdW-DF2 it had the lowest surface energy of 12 endings with the film's own formula, of 8 low-index faces that aren't polar, each in its smallest cell. In rev-vdW-DF2's tests of this slab with Cl, CO and an adatom, a finer k-mesh than the energies' moved an energy of adsorption by up to 0.03 eV (1.3%), a wider cell (where the site was the same) by 0.01 eV (0.4%), and more held layers by 0.01 eV (0.6%), where the percentages are of those energies' mean size. In rev-vdW-DF2 3.5% of the bulk crystal's phonon modes are imaginary, down to 125i cm⁻¹, so it may distort, though this slab didn't. By that functional's static energies this ending would take up more N wherever the film is stable, so a lone fragment here binds to a face that would probably be partly covered. Vibrations are taken on a rigid slab, so by the reduced mass the stretch of a bond to one of its N, other than H's, can be a quarter or more too low. The film is taken to be this form of the crystal, though it may grow in another, or be amorphous.", "method": "Plane-wave PAW DFT in our DFT code. rev-vdW-DF2 made the structures and vibrations, from starts that learned potentials proposed, and r²SCAN+rVV10, optB88-vdW and RPBE are single points on those structures. optB88-vdW is close kin to rev-vdW-DF2, so their agreement shows little, and RPBE has no dispersion, so it binds large fragments too weakly. A star marks what is adsorbed. Each fragment is alone in its cell on a clean face, where a film that grows is crowded and rough. Energies are electronic, with no zero-point energy unless they say so. The slab is Mo72N36, with its lowest 72 atoms held, in a cell of 1.08 nm² by 27.5 Å, with a dipole correction. Its k-mesh is 2×2 shifted for structures and 3×3 shifted for energies, which are extrapolated from a Gaussian smearing of 0.2 eV. Each energy had a search for lower electronic states. rev-vdW-DF2's also tested for a magnet, and the other methods have spin only where it found one. Wavenumbers are with the slab held still, so by the reduced mass the stretch of a bond to one of its atoms is too low, by up to about half where that atom is much the lighter. Reactants and products are each at their lowest found, and apart, from runs that aren't among those timed here. Atoms count as bonded within 1.22 times the sum of their covalent radii plus 0.1 Å, and hollows of different stacking aren't told apart.", "search": "The learned potential PET-MAD began 18 scans and 40 guesses with the bonds half made, and refined the lowest, which it also tried at 24 other places. Another learned potential climbed from 32 copies of the lowest tops. DFT tried 2 of the lowest paths, and a lower one may exist. Moves between sites and conformers are taken to be faster than the step. One calculator jumped between all these structures, which is the likely cause of any warning on its trajectory's energy.", "known_errors": ["Against 15 barriers of small molecules on Ru, Rh, Ir and NiAl, derived from measurements (three are those of functionals that match molecular beams, one of them RPBE), the mean absolute error was 0.41 eV (46% of the mean size) in rev-vdW-DF2, 0.50 (55%) in r²SCAN+rVV10, 0.35 (39%) in optB88-vdW and 0.16 (18%) in RPBE. On average rev-vdW-DF2 put the 7 from the gas 0.56 eV (77%) too low, the 5 splittings on the surface 0.29 eV (31%) too low and the 3 recombinations 0.28 eV (22%) too high. In rev-vdW-DF2, 29 differences between them of over 0.2 eV (0.87 on average) were 58% off, and 86% had the right sign. So rev-vdW-DF2 missed our pass mark (0.2 eV and 25%, with differences under 50% off and 85% right in sign). RPBE met it. Trends between faces are barely tested. No measured case had a halogen, a precursor or a large ligand, or was on Mo or a silicide.", "In all 26 whole reactions that were checked against tabulated enthalpies (of metal halides, carbonyls and RuO₄), all four methods put the way from the gaseous precursor to the film too far uphill, by a mean 1.6 to 1.9 eV a molecule (47% to 57% of the mean size). Their spread doesn't show this error, and how it's shared among the steps is unknown.", "A random 162 steps were searched again on PET-MAD alone, about three times as hard and from another seed. In rev-vdW-DF2 its top was over 0.1 eV lower (about 14% of a typical barrier) in 24, and that much higher in 11. Only 10 of the lower ones were converged saddles that lead to the products, and those were at most 0.5 eV lower.", "As a test of the program alone, VASP made r²SCAN+rVV10 single points on the same structures for 1099 steps of smaller fragments without spin. Its barriers differed from our DFT code's by a mean 0.004 eV (0.6% of their mean size), and by at most 0.03."], "outcome": "The top is a saddle that was converged on DFT's forces, with a negative curvature along its mode. DFT relaxations from its two sides gave the structures before and after it. Those could stop at 0.05 eV/Å, so either may be a shelf and no true minimum.", "top_above_the_reactants_eV": {"rev-vdW-DF2": 0.38, "r²SCAN+rVV10": 0.37, "optB88-vdW": 0.35, "RPBE": 0.36, "range": "0.03 eV, 8% of their mean size (0.03 eV without RPBE)"}, "reaction_energy_eV": {"rev-vdW-DF2": 0.24, "r²SCAN+rVV10": 0.32, "optB88-vdW": 0.22, "RPBE": 0.29, "range": "0.10 eV, 37% of their mean size (0.10 eV without RPBE)", "signs": "agree"}, "rates": {"about": "By transition-state theory, at kT/h over the highest in free energy of the top and the two sides, with no tunnelling, diffusion or count of equivalent paths. Where two fragments meet, a constant is per site, and is to be multiplied by both coverages. The adsorbate's atoms vibrate harmonically on a rigid slab, with imaginary modes and those under 50 cm⁻¹ raised to that, which understates the entropy of what is loosely bound.", "°C": [200, 300, 400], "forward": {"rev-vdW-DF2_zero_point_change_to_the_top_eV": -0.02, "rev-vdW-DF2_prefactor_over_the_top_at_300_°C_per_s": "1.0e+13", "log10_rate_constant_per_s": {"rev-vdW-DF2": [9.2, 9.9, 10.4], "r²SCAN+rVV10": [9.3, 9.9, 10.4], "optB88-vdW": [9.5, 10.1, 10.6], "RPBE": [9.4, 10.0, 10.5], "range": [0.3, 0.2, 0.2], "range_without_RPBE": [0.3, 0.2, 0.2]}}, "backward": {"rev-vdW-DF2_zero_point_change_to_the_top_eV": 0.0, "rev-vdW-DF2_prefactor_over_the_top_at_300_°C_per_s": "3.0e+12", "log10_rate_constant_per_s": {"rev-vdW-DF2": [11.0, 11.3, 11.5], "r²SCAN+rVV10": [11.9, 12.0, 12.1], "optB88-vdW": [11.1, 11.4, 11.5], "RPBE": [11.7, 11.8, 11.9], "range": [0.9, 0.7, 0.6], "range_without_RPBE": [0.9, 0.7, 0.6]}}}, "in_rev-vdW-DF2": {"apart": {"MoO2(NH3)Cl2*": "Mo to 4 Mo; Cl to 1 Mo (×2); O to 1 Mo (×2)", "MoO2(NH3)Cl*": "Mo to 4 Mo; Cl to 1 Mo; O to 1 Mo (×2)", "Cl*": "Cl to 2 Mo"}, "along_the_path": {"before": {"eV_against_the_top_on_the_structures_mesh": -0.38, "parting_Mo1–Cl2_Å": 2.54, "bonded": "Mo to 4 Mo; Cl to 1 Mo (×2); O to 1 Mo (×2)"}, "top": {"eV_against_the_top_on_the_structures_mesh": 0.0, "parting_Mo1–Cl2_Å": 3.3, "bonded": "Mo to 4 Mo; Cl to 2 Mo; Cl to 1 Mo; O to 1 Mo (×2)"}, "after": {"eV_against_the_top_on_the_structures_mesh": -0.1, "parting_Mo1–Cl2_Å": 3.94, "bonded": "Mo to 4 Mo; Cl to 2 Mo; Cl to 1 Mo; O to 1 Mo (×2)"}}, "at_the_top": {"bonds_to_the_slab_Å": {"Mo1–Mo(s)": [2.7, 2.83, 2.92, 3.03], "Cl2–Mo(s)": [2.5, 2.9], "Cl3–Mo(s)": [2.51], "O8–Mo(s)": [1.97], "O9–Mo(s)": [2.04]}, "own_bonds_Å": {"Mo1–Cl3": 2.47, "Mo1–N4": 2.3, "N4–H5": 1.02, "N4–H6": 1.02, "N4–H7": 1.02, "Mo1–O8": 1.89, "Mo1–O9": 1.8}, "bader_charge_e": -1.5, "bader_charges_e": {"Mo1": 1.51, "Cl2": -0.64, "Cl3": -0.6, "N4": -1.04, "H5": 0.41, "H6": 0.39, "H7": 0.38, "O8": -0.99, "O9": -0.91}, "work_function_eV": {"clean": 4.15, "with_it": 3.41}, "d_band_centre_of_the_bonded_atoms_when_clean_eV": -0.31, "largest_move_of_a_slab_atom_Å": 0.26, "wavenumbers_cm-1": "75i 73 88 94 104 107 124 153 185 205 228 235 276 317 340 422 474 568 601 667 715 1140 1580 1600 3341 3455 3470", "structure_Å": "Mo1 0.00 0.00 1.75; Cl2 -2.55 -2.08 1.91; Cl3 1.42 -1.95 2.30; N4 -0.65 -0.21 3.94; H5 -1.45 0.42 4.02; H6 -0.94 -1.16 4.18; H7 0.07 0.08 4.61; O8 -1.49 1.16 1.81; O9 1.36 1.18 1.77; Mo(s) 1.51 1.29 -0.26; Mo(s) -1.51 -1.63 -0.31; Mo(s) 1.41 -1.65 -0.20; Mo(s) -1.38 1.31 -0.16; Mo(s) -4.45 -1.73 -0.25"}}, "run_times": ["a search for a fragment's poses with the learned potential PET-MAD (117 atoms): 1,621 s on 16 vCPUs (AMD EPYC).", "a search for a step's saddles with the learned potential PET-MAD (117 atoms): 1,587 s on 16 vCPUs (Intel Xeon).", "rev-vdW-DF2 search for a saddle and its ends in our DFT code, with the learned potential PET-MAD choosing the steps, 2 runs (117 atoms): 257 to 974 s each on 16 vCPUs (AMD EPYC).", "rev-vdW-DF2 relaxation of a slab in our DFT code (108 atoms): 56 s on 16 vCPUs (AMD EPYC).", "rev-vdW-DF2 single point on a slab in our DFT code, with a search for lower electronic states, 3 runs (108 to 117 atoms): 31 to 1,487 s each on 16 vCPUs (AMD EPYC, Intel Xeon).", "r²SCAN+rVV10 single point on a slab in our DFT code, with a search for lower electronic states, 2 runs (108 to 117 atoms): 227 to 256 s each on 16 vCPUs (AMD EPYC).", "optB88-vdW single point on a slab in our DFT code, with a search for lower electronic states, 2 runs (108 to 117 atoms): 95 to 286 s each on 16 vCPUs (Intel Xeon).", "RPBE single point on a slab in our DFT code, with a search for lower electronic states, 2 runs (108 to 117 atoms): 122 to 219 s each on 16 vCPUs (Intel Xeon).", "searches for saddles and their ends with a learned potential, and not DFT (117 atoms): 22 s on one shared H100.", "rev-vdW-DF2 force constants of an adsorbate by finite differences in our DFT code, 2 runs (117 atoms): 652 to 1,449 s each on 16 vCPUs (AMD EPYC, Intel Xeon)."]}